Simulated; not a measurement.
{"formula": "Ni8SbP2", "space_group": "C2/m", "property": "Bader charges", "method": {"name": "r²SCAN, with Bader's analysis of the density", "program": "our DFT code", "known_error": "In our tests on over 100 crystals, our DFT code's and VASP's mean charges of an element differed by 0.01 e in the median, and by about 0.3 e at most, in perchlorates, where our DFT code's match a calculation with all the electrons."}, "notes": ["A Bader charge is not an oxidation state: in a salt it's usually smaller, and in an alloy it also counts how the atoms share the space.", "Our own script averages the atoms' charges, and gives any maximum of the density on a bond between two like atoms of a non-metal or metalloid to those atoms.", "Electrons between the atoms, as in an electride, count as an atom's unless the density has a maximum there.", "The values leave out spin–orbit coupling."], "values": {"mean_charges_e": {"Ni": 0.07, "Sb": 0.2, "P": -0.36}, "mean_basin_volumes_Å3": {"Ni": 11.0, "Sb": 17.5, "P": 12.1}}, "structure": {"cell": {"a": 6.695, "b": 9.934, "c": 4.072, "beta": 106.44}, "sites": [["Ni", "4g", 0, 0.2498, 0], ["Ni", "4i", 0.3939, 0, 0.188], ["Ni", "8j", 0.1971, 0.1307, 0.5896], ["Sb", "2a", 0, 0, 0], ["P", "4h", 0, 0.3192, 0.5]], "relaxed_in": "r²SCAN", "starting_structure": "a calculated one from the Alexandria database"}, "ground_state": {"method": "r²SCAN", "program": "our DFT code", "energy_above_hull_meV_per_atom": 32, "magnetic_order": "none"}, "run_times": {"this_property": ["Our DFT code, r²SCAN single point with Bader charges (11 atoms, 720 k-points): 29 s on 16 vCPUs (AMD EPYC)."]}}